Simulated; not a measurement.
{"property": "structure and energy of a dislocation's core", "host": "Al", "host_structure": "fcc", "dislocation": "1/2⟨110⟩ edge dislocation", "burgers_vector": "1/2⟨110⟩, 2.84 Å long", "line": "⟨112⟩", "glide_plane": "{111}", "series": "The 1/2⟨110⟩ edge dislocation by host and by form, and the dislocations of Al.", "cell": "A periodic cell of 372 atoms, 4.9 Å long along the line, has two straight dislocations of opposite sign. Each lies 25 Å from the nearest other, and the cell was strained to cancel its mean normal stresses across the line, which leaves shear stresses of up to 0.2 GPa. Like dislocations repeat every 44 Å on a glide plane, which makes a split or spread core narrower than a lone one.", "method": "Plane-wave PAW DFT, at 0 K, with no vibrations or spin–orbit coupling. Every run has a cutoff of 330 eV (the middle of its fade, and below the program's default for many elements) and Gaussian smearing of 0.25 eV. PBEsol relaxed the structures, at its own lattice. The values in r²SCAN and RPBE are single points on those, scaled to each one's own volume. Each supercell's energy follows the DFT code's search for lower electronic states, magnetic ones included. Forces are under 0.005 eV/Å on a 1×1×4 k-mesh that is shifted by a quarter step. The final energies are on nine shifted meshes, of 1×1×8 in PBEsol, r²SCAN and RPBE. Their mean stands for one with 3×3 points across the line, and twice as many along it as each has.", "search": "Classical potentials, fitted to other crystals of this sort or to this one, relaxed 60 starts from elasticity, some after heating. DFT relaxed 2 of their lowest results. Only neutral cells of this period were tried.", "definition": "Energies are for each Å of one dislocation, as the mean of the two. The excess is over the same atoms in the perfect crystal, and depends on this cell. The core's energy is that less the array's anisotropic elastic energy, for unsplit dislocations with a core radius of b. So it includes the splitting, whose width this cell sets. The excess volume is the cell's over the crystal's for the same atoms, at the crystal's length along the line. It includes the change that would cancel the final meshes' mean normal stresses across the line, by linear elasticity.", "known_errors": "Three cores were compared with electron micrographs, within a check that failed on semiconductors. r²SCAN makes Al's Lomer core compact, as seen. In PBEsol, Ti's prismatic edge is 7% too narrow, and the partials of Al's 60° dislocation are 24% too far apart (18–36% by other fits, with 30% allowed). Energies, bond lengths and all other cores, including every bcc one, are unchecked. In 8 split or spread cores, a cell with about a third fewer atoms raised the core's energy by 0.02 eV/Å (13%) on average, so a lone dislocation's is probably much lower, as the cell squeezes the splitting. Those tests of size had coarser k-meshes. The structure and its widths are from the relaxation's coarse mesh. In 58 tests of r²SCAN, PBEsol and RPBE on small cells, these settings gave forces within 0.5% of those at 600 eV with the default cores.", "doubts": ["Some of these results are doubtful; see the notes after them."], "excess_energy_eV_per_ang": {"PBEsol": 0.419, "r²SCAN": 0.514, "RPBE": 0.384}, "in_PBEsol": {"core_energy_eV_per_ang": 0.106, "elastic_energy_eV_per_ang": 0.312, "prefactor_K_eV_per_ang": 0.194, "crystal": {"lattice_ang": {"a": 4.015}, "stiffness_GPa": {"C11": 119, "C12": 64, "C44": 37}}}, "structure_in_PBEsol": {"about": "z is along the line, and y normal to {111}. The atoms nearest to a core are given as element, x, y and z in Å from its middle, and Löwdin charge in e (less the cell's mean).", "cell_ang": [[44.22, 0.0, 0.0], [0.07, 27.84, 2.46], [0.0, 0.0, 4.92]], "one of the two cores": {"atoms_unlike_the_crystal's_by_common_neighbour_analysis_in_4.92_ang_of_line": {"hcp": 7, "other": 8}, "least_and_greatest_Voronoi_volume_percent_over_the_crystal's": [-2.5, 8.0], "x_ang_at_which_the_edge_component's_slip_reaches_10_25_50_75_and_90_percent": [-9.2, -4.7, -0.1, 4.6, 9.1], "atoms": ["Al 0.56 -0.99 2.20 -0.01", "Al -0.77 -0.99 4.66 -0.01", "Al 1.90 -1.01 4.69 -0.02", "Al -2.11 -1.00 2.24 -0.02", "Al 3.23 -1.02 2.28 -0.03", "Al -3.45 -1.00 4.75 -0.03", "Al 0.66 1.37 3.60 0.00", "Al -0.90 1.37 1.14 0.00", "Al 2.22 1.37 1.10 0.01", "Al 4.57 -0.99 4.80 -0.02", "Al -2.46 1.38 3.55 0.01", "Al -4.78 -0.95 2.34 -0.02", "Al 3.80 1.39 3.48 0.01", "Al -4.04 1.41 1.00 0.01", "Al 5.91 -0.92 2.39 -0.01", "Al -6.13 -0.87 4.85 -0.01", "Al 5.34 1.43 0.94 0.01", "Al 7.27 -0.83 4.88 -0.01", "Al -7.49 -0.78 2.42 0.00", "Al -5.58 1.47 3.39 0.01", "Al 6.85 1.50 3.35 0.00", "Al 8.64 -0.76 2.44 0.00", "Al -8.86 -0.69 4.90 0.00", "Al -7.08 1.55 0.89 0.00", "Al 10.02 -0.68 4.91 0.00", "Al 8.32 1.57 0.87 0.00", "Al -10.24 -0.62 2.45 0.00", "Al -8.55 1.62 3.32 0.00", "Al 11.41 -0.61 2.46 0.00", "Al 9.78 1.64 3.31 0.00", "Al -11.64 -0.55 0.00 0.00", "Al -10.01 1.70 0.84 0.00", "Al 12.81 -0.54 0.01 0.00", "Al 11.23 1.70 0.84 0.00", "Al -13.04 -0.48 2.46 0.00", "Al -11.46 1.77 3.29 0.00", "Al -0.79 -3.39 1.52 0.00", "Al 0.57 -3.40 3.98 0.00", "Al -2.15 -3.38 3.99 0.00", "Al 1.93 -3.40 1.53 0.00"]}}, "notes_on_the_results": {"doubts": ["Its shear moduli moved by 10 to 20% between the two finest k-meshes tried, and K and the core's energy rest on them."]}, "run_times": ["PBEsol relaxations of a clean dipole's atoms and cell, in the DFT code, 2 runs (372 atoms): 715 to 728 s each on 16 vCPUs (AMD EPYC).", "PBEsol single point of a clean dipole, with a search for lower electronic states, in the DFT code, 9 runs (372 atoms): 30 to 37 s each on one H100.", "r²SCAN single point of a clean dipole, with a search for lower electronic states, in the DFT code, 9 runs (372 atoms): 38 to 44 s each on one H100.", "RPBE single point of a clean dipole, with a search for lower electronic states, in the DFT code, 9 runs (372 atoms): 31 to 35 s each on one H100."]}